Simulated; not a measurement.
{"series": "Loss of acac from Ir(acac)Z (Z neutral) as a radical, in the gas", "what_changes": "the ligand Z, which stays", "about": "These values are gathered from the members' own records, and the series may have further members that aren't given here. A pair of members is compared in the methods that have both. The methods disagree on it if two put it in opposite orders, each by more than any stated margin, and it's otherwise too close to tell if one is within that margin. Signs are counted likewise. A percentage is null where the mean size is within the margin. Agreement between methods doesn't show that they're right.", "quantities": [{"quantity": "the reaction's enthalpy at 298 K, in kJ/mol", "methods_and_checks": ["Single points, in Gaussian bases, on PBE0-D3(BJ) structures, with shared vibrational and spin–orbit terms. CCSD(T) is in a triple-zeta basis, with MP2's correction to quadruple zeta. A member may never have been made. The check that follows covers only the members that are marked as within it. On 30 measured transition metals' bond enthalpies (nearly all to F, Cl or methyl, and none of them to Zr or Hf), ωB97M-V is off by a mean of 18 kJ/mol (4.8%), and passes the marks that were set beforehand."], "members": [{"member": "Ir(acac)(cod) (Z = cod, 1,5-cyclooctadiene)", "ωB97M-V": 491.7, "PBE0-D3(BJ)": 482.2, "r²SCAN-D4": 491.1, "ωB97M(2)": 514.7, "CCSD(T)": 496.0}, {"member": "Ir(acac)(chd) (Z = chd, 1,3-cyclohexadiene)", "ωB97M-V": 500.3, "PBE0-D3(BJ)": 492.4, "r²SCAN-D4": 492.5, "ωB97M(2)": 516.2, "CCSD(T)": 496.1}, {"member": "Ir(acac)(C4H6) (Z = C4H6, butadiene)", "ωB97M-V": 500.0, "PBE0-D3(BJ)": 493.3, "r²SCAN-D4": 494.7, "ωB97M(2)": 521.3, "CCSD(T)": 501.2}], "agreement": {"margin": 4.0, "all methods": {"on_each_member's_sign": {"agree": 3, "disagree": 0}, "on_each_pair's_order": {"agree": 0, "disagree": 0, "too_close_to_tell": 3}}, "PBE0-D3(BJ) against ωB97M-V": {"on_each_member's_sign": {"agree": 3, "disagree": 0}, "on_each_pair's_order": {"agree": 2, "disagree": 0, "too_close_to_tell": 1}, "mean_difference": -8.03, "mean_absolute_difference_as_percent_of_the_mean_size": 1.6, "mean_absolute_difference_in_changes_between_members_as_percent_of_their_mean_size": 32.6}, "r²SCAN-D4 against ωB97M-V": {"on_each_member's_sign": {"agree": 3, "disagree": 0}, "on_each_pair's_order": {"agree": 0, "disagree": 0, "too_close_to_tell": 3}, "mean_difference": -4.57, "mean_absolute_difference_as_percent_of_the_mean_size": 0.9, "mean_absolute_difference_in_changes_between_members_as_percent_of_their_mean_size": 83.7}, "ωB97M(2) against ωB97M-V": {"on_each_member's_sign": {"agree": 3, "disagree": 0}, "on_each_pair's_order": {"agree": 1, "disagree": 0, "too_close_to_tell": 2}, "mean_difference": 20.1, "mean_absolute_difference_as_percent_of_the_mean_size": 4.0, "mean_absolute_difference_in_changes_between_members_as_percent_of_their_mean_size": 82.6}, "CCSD(T) against ωB97M-V": {"on_each_member's_sign": {"agree": 3, "disagree": 0}, "on_each_pair's_order": {"agree": 1, "disagree": 0, "too_close_to_tell": 2}, "mean_difference": 0.433, "mean_absolute_difference_as_percent_of_the_mean_size": 0.7, "mean_absolute_difference_in_changes_between_members_as_percent_of_their_mean_size": 98.8}}}]}